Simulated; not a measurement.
{"formula": "La2Co4GaAl", "space_group": "P-3m1", "property": "electric field gradients and quadrupole couplings", "method": {"name": "r²SCAN", "program": "dft", "known_error": "In our tests on 74 crystals, none a known magnet or with a U, 83 quadrupole couplings lay typically 10% from the measured ones, but small ones can be far off, and in four salts with nearly degenerate d orbitals Fe's Mössbauer splittings were mostly 1.6 to 3 times too large."}, "notes": ["The gradients are for atoms at rest. Vzz is the tensor's principal value of largest size. A coupling is the size of eQVzz/h, for the isotope's tabulated quadrupole moment Q (Stone, IAEA, INDC(NDS)-0833, 2021). A site's number counts its element's sites in the structure's order.", "At La, Co1, Co2 and Ga, a coarser mesh of k-points may change the gradient by up to a quarter, or by 0.04 × 10²¹ V/m² where it is small.", "The gradients are those of the magnetic state, whose order, uneven filling of the orbitals or slight distortion can give a site a gradient or an asymmetry that the structure's symmetry forbids. Where it makes a site's atoms differ, the largest is given. An NQR line leaves out the hyperfine field of that order, which would split it.", "The remaining notes are on the crystal's structure and ground state.", "r²SCAN puts the magnetic metals Cr, Fe and Co too low in energy beside many of their compounds, so one that has been made can seem unstable, most of all where that element is among its competing phases.", "r²SCAN can give a metal moments that are too large, or that the real one lacks, and can choose the wrong order."], "values": {"sites": {"La": {"Vzz_1e21_V_per_m2": -12.1, "asymmetry": 0.0, "isotope": "139La", "quadrupole_coupling_size_MHz": 60.1, "highest_NQR_line_MHz": 12.9}, "Co1": {"Vzz_1e21_V_per_m2": 6.6, "asymmetry": 0.0, "isotope": "59Co", "quadrupole_coupling_size_MHz": 67.0, "highest_NQR_line_MHz": 14.4}, "Co2": {"Vzz_1e21_V_per_m2": 5.81, "asymmetry": 0.0, "isotope": "59Co", "quadrupole_coupling_size_MHz": 59.0, "highest_NQR_line_MHz": 12.7}, "Ga": {"Vzz_1e21_V_per_m2": 12.3, "asymmetry": 0.0, "isotope": "69Ga", "quadrupole_coupling_size_MHz": 50.7, "highest_NQR_line_MHz": 25.3}, "Al": {"Vzz_1e21_V_per_m2": 4.48, "asymmetry": 0.0, "Vzz_axis": "along c", "isotope": "27Al", "quadrupole_coupling_size_MHz": 15.9, "highest_NQR_line_MHz": 4.76}}}, "structure": {"cell": {"a": 4.202, "c": 10.277}, "sites": [["La", "2d", "1/3", "2/3", 0.2504], ["Co", "2d", "1/3", "2/3", 0.5176], ["Co", "2d", "1/3", "2/3", 0.9837], ["Ga", "1a", 0, 0, 0], ["Al", "1b", 0, 0, 0.5]], "relaxed_in": "r²SCAN", "starting_structure": "a calculated one from the Open Quantum Materials Database"}, "ground_state": {"method": "r²SCAN", "program": "dft", "energy_above_hull_meV_per_atom": 98, "magnetic_order": "ferromagnetic"}, "notes_on_the_results": {"notes": ["By Löwdin's projections, Al's p orbital along the axis of Vzz holds 0.82 electrons, and the two across it 0.95 each on average. These counts move charge from anions to cations, so they compare only between sites with like neighbours, and to about 0.03 electron. In our tests an imbalance of under 0.2 electron followed the gradient poorly."]}, "run_times": {"this_property": ["r²SCAN single point with electric field gradients, 2 runs (8 atoms, spin-polarised): 38 s (1,125 k-points) and 67 s (2,904 k-points) on 16 vCPUs.", "r²SCAN single point (8 atoms, 576 k-points, spin-polarised): 43 s on 4 vCPUs (AMD EPYC).", "Together these used 31 vCPU-minutes."]}}